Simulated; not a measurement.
{"formula": "Ca3Ge2Si2", "space_group": "Immm", "property": "relaxed structure and formation energy", "method": {"name": "r²SCAN", "program": "dft", "known_error": "On alloys and other crystals with few anions or none in our tests, it missed measured formation enthalpies by 0.05 eV per atom and volumes by 1.5% on average. Its competing phases and elements may have used any of our builds. Put on one zero, their energies agreed within 0.13 meV per atom in nine of ten, but about one magnetic run in fifty ended in another state."}, "notes": ["A learned potential took the relaxation's first steps, and DFT finished it. No distortion of lower symmetry was looked for, except any that an order of spins or orbitals brings, so the crystal may be unstable against one.", "The hull is built from a list of measured and predicted phases of these elements, in the same method. Most of those were relaxed by a learned potential and then loosely by DFT, which in a few left the potential's cell as it was.", "The states at the Fermi level are averaged over about 0.1 eV.", "A label such as Ca1 counts that element's sites, in the structure's order.", "The formation energy is relative to fcc Ca, diamond Ge and diamond Si."], "values": {"formation_energy_eV_per_atom": -0.571, "energy_above_hull_meV_per_atom": 46, "cohesive_energy_eV_per_atom": 3.91, "band_gap_eV": 0.0, "states_at_fermi_level_per_eV_per_atom": 0.47, "unenhanced_sommerfeld_coefficient_mJ_per_K2_per_mol_of_atoms": 1.1, "density_g_per_cm3": 3.34, "volume_Å3_per_atom": 22.86, "magnetic_order": "none", "dimensions_of_bonding": 3, "is_polar": false, "nearest_neighbours_Å": {"Si–Si": 2.37, "Ge–Si": 2.45, "Ca–Ge": 3.06, "Ca–Si": 3.09}, "neighbours": {"Ca1": "8 Si at 3.22 Å, 4 Ge at 3.47 Å and 6 Ca (4 at 3.83 and 2 at 3.94 Å)", "Ca2": "5 Ge (4 at 3.06 and 1 at 3.07 Å), 2 Si at 3.09 Å and 8 Ca (2 at 3.83, 4 at 3.86 and 2 at 3.94 Å)", "Ge": "2 Si at 2.45 Å (107° apart) and 7 Ca (4 at 3.06, 1 at 3.07 and 2 at 3.47 Å)", "Si": "1 Si at 2.37 Å, 2 Ge at 2.45 Å and 6 Ca (2 at 3.09 and 4 at 3.22 Å)"}, "shortest_distances_of_other_pairs_Å": {"Ge–Ge": 3.94}, "lowest_mixture_of_other_formulas": [{"formula": "CaGe", "space_group": "Cmcm", "share_of_atoms": 0.571, "formation_energy_eV_per_atom": -0.757, "structure_is_from": "the Materials Project"}, {"formula": "CaSi2", "space_group": "R-3m", "share_of_atoms": 0.429, "formation_energy_eV_per_atom": -0.431, "structure_is_from": "the Materials Project"}], "energy_above_that_mixture_meV_per_atom": 46}, "structure": {"cell": {"a": 3.937, "b": 4.513, "c": 18.009}, "sites": [["Ca", "2a", 0, 0, 0], ["Ca", "4j", 0.5, 0, 0.1826], ["Ge", "4j", 0.5, 0, 0.3533], ["Si", "4i", 0, 0, 0.4343]], "relaxed_in": "r²SCAN", "before_relaxation": {"source": "a calculated one from the Open Quantum Materials Database", "space_group": "Immm", "cell": {"a": 3.957, "b": 4.501, "c": 18.145}, "sites": [["Ca", "2a", 0, 0, 0], ["Ca", "4j", 0.5, 0, 0.1829], ["Ge", "4j", 0.5, 0, 0.3531], ["Si", "4i", 0, 0, 0.4348]]}}, "notes_on_the_results": {"notes": ["Another structure of this formula, one from Alexandria in space group C2/m, lies 6 meV per atom below the crystal. That structure has a formation energy of −0.577 eV per atom and 23.2 Å³ per atom, and is listed with 7 atoms in its primitive cell. On its own mesh of k-points, that structure's gap is zero in r²SCAN.", "No lower state came from starting with parallel or opposed spins."]}, "run_times": {"relaxation_and_ground_state": ["The learned potential PET-MAD, first guess at the structure, which DFT may not use (7 atoms): 11 s on 4 vCPUs (AMD EPYC).", "r²SCAN single point, 8 runs: from 10 s (7 atoms, 192 k-points, light settings) to 32 s (14 atoms, 96 k-points, spin-polarised, light settings) on 4 vCPUs (Intel Xeon), summing to 2.4 min.", "r²SCAN single point, 3 runs (14 atoms, 100 k-points, spin-polarised, light settings): 6 to 13 s each on 16 vCPUs (Intel Xeon), summing to 26 s.", "r²SCAN relaxation, 2 runs (7 atoms): 7 s (640 k-points, 4 steps) and 9 s (288 k-points, 5 steps) on 16 vCPUs (AMD EPYC).", "r²SCAN single point with band energies (7 atoms, 320 k-points, bands at 239 k-points): 7 s on 16 vCPUs (AMD EPYC).", "Together these used 24 vCPU-minutes."]}}